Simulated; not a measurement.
{"fragment": "C", "formula": "C", "covered_by": "C*, 15 in the cell, or 10.7 a nm²", "face": "Al₃Ti(110)", "about": "Part of a network of reactions for the thermal atomic layer deposition of Al3Ti on itself. The slab was cut from the crystal at rev-vdW-DF2's lattice (a = 3.833, c = 8.610 Å), and is 8.1 Å thick, with its lowest 57% of atoms held and Al outermost. In rev-vdW-DF2 it had the lowest surface energy of 23 endings of 9 low-index faces that aren't polar, each in its smallest cell, at chemical potentials midway between those of the film's equilibria with its two neighbouring solids. In rev-vdW-DF2's tests of this slab with Cl, CO and an adatom, a finer k-mesh than the energies' moved an energy of adsorption by up to 0.03 eV (1.9%), a wider cell (where the site was the same) by 0.007 eV (0.5%), and more held layers by 0.07 eV (4.5%), where the percentages are of those energies' mean size.", "method": "Plane-wave PAW DFT in our DFT code. rev-vdW-DF2 made the structures and vibrations, from starts that learned potentials proposed, and r²SCAN+rVV10, optB88-vdW and RPBE are single points on those structures. optB88-vdW is close kin to rev-vdW-DF2, so their agreement shows little. RPBE has no dispersion, so it binds large fragments too weakly, to the slab and to each other. A star marks what is adsorbed. Energies are electronic, with no zero-point energy unless they say so. PET-MAD ran with D3 dispersion. The slab is Al66Ti18, with its lowest 48 atoms held, in a cell of 1.40 nm² by 22.5 Å, with a dipole correction. Its k-mesh is 2×2 shifted for structures and 3×3 shifted for energies, which are extrapolated from a Gaussian smearing of 0.2 eV. Each energy had a search for lower electronic states. rev-vdW-DF2's also tested for a magnet, and the other methods have spin only where it found one. In a bond or a structure the slab's atoms are marked (s) and the layer's (l), and z is from the slab's highest atom under the layer alone. Atoms count as bonded within 1.22 times the sum of their covalent radii plus 0.1 Å, and hollows of different stacking aren't told apart. Wavenumbers are with the slab held still, so by the reduced mass the stretch of a bond to one of its atoms is too low, by up to about half where that atom is much the lighter. The layer is held still too, so the stretch of a heavy atom's bond to one of its light atoms can be several times too low. The layer's copies are spectators, and whatever the equation names is added to them. Every structure has that same count, which stay whole on the slab but are arranged anew, and its energy is taken against the layer alone, as its own search arranged it, which needn't be the lowest way. What is added can squeeze the spectators into the rest of a small cell, which can cost more than on a wide face at this coverage. Only a metal atom that is added, bare or in a complex, may bond to spectators, and not if one of its ligands is their like. Any other bond to one counts as another species, and so as another step. Whether such a layer would form, or last at a process's temperature, isn't tested here.", "the_layer_alone_in_rev-vdW-DF2": {"copies_by_their_bonds": {"C to 4 Al and 1 Ti": 6, "C to 3 Al and 1 Ti": 4, "C to 4 Al and 2 Ti": 3, "C to 5 Al and 1 Ti": 2}, "copies_under_a_slab_atom": 9, "it_rebuilds_the_face": "It moves atoms of the slab by up to about 1.7 Å."}, "known_errors": ["Against 9 binding energies of H, O and small molecules on Ru, Rh and Ir, derived from measurements, the mean absolute error was 0.33 eV (29% of the mean size) in rev-vdW-DF2, 0.49 (43%) in r²SCAN+rVV10, 0.33 (29%) in optB88-vdW and 0.29 (25%) in RPBE. In rev-vdW-DF2, all of them were too strong. RPBE's error is mostly that of NH₃ and two alkanes, which it binds too weakly or not at all. In rev-vdW-DF2, 7 differences between them of over 0.2 eV (0.61 on average) were 25% off, and 100% had the right sign. So rev-vdW-DF2 missed our pass mark (0.2 eV and 25%, with differences under 50% off and 85% right in sign). Trends between faces are barely tested. No measured case had a halogen, a precursor or a large ligand, or was on Mo or a compound.", "That check is of clean faces. Among spectators only two values were checked, water's binding among O on Ru and CO's barrier to burning among O on Rh (with 0.44 of a layer, against the measured 0.5), and the mean absolute error was 0.18 eV (20% of the mean size) in rev-vdW-DF2, 0.33 (37%) in r²SCAN+rVV10, 0.18 (21%) in optB88-vdW and 0.27 (30%) in RPBE. These are too few for a pass.", "A lower arrangement may exist. A fragment that is no step's reactant has seldom had such a start.", "Of 161 random states and tops on covered faces, a search twice as long from another seed found one lower by over 0.1 eV for 29 (18%), by 1.12 eV at most, and only a higher one for 25. It found one for 1 of the 2 that had none.", "In 14 random cases with no spin in the narrower cells, VASP's r²SCAN+rVV10 gave the saddles' heights over their two ends within 0.008 eV of this program's on average (1.0% of their mean size), and 0.04 eV at worst."], "search": "The learned potential PET-MAD relaxed 124 starts, and then 64 changes to the lowest. Some were set aside, as two spectators came within bonding distance (56 starts); it bonded to a spectator (39 starts); one of the slab's atoms left its site (3 starts). Another learned potential relaxed the lowest again. DFT relaxed 6 of the proposed structures.", "reaction": "CH4(g) → C* + 2 H2(g)", "its_energy_eV": {"covered": {"rev-vdW-DF2": 1.2, "r²SCAN+rVV10": 1.31, "optB88-vdW": 1.01, "RPBE": 1.66, "range": "0.65 eV, 50% of their mean size (0.30 eV without RPBE)", "signs": "agree"}, "clean": {"rev-vdW-DF2": 2.13, "r²SCAN+rVV10": 2.34, "optB88-vdW": 2.05, "RPBE": 2.52}}, "rise_from_the_clean_face_eV": {"rev-vdW-DF2": -0.93, "r²SCAN+rVV10": -1.03, "optB88-vdW": -1.04, "RPBE": -0.86, "range": "0.18 eV, 19% of their mean size (0.11 eV without RPBE)", "signs": "agree"}, "in_rev-vdW-DF2": {"bonded": "C to 4 Al and 1 Ti", "bonded_on_the_clean_face": "C to 3 Al and 1 Ti", "bonds_to_the_slab_Å": {"C1–Al(s)": [2.02, 2.04, 2.05, 2.17], "C1–Ti(s)": [2.06]}, "bader_charge_e": "not given, as its basins were doubtful", "work_function_eV": {"the_layer_alone": 4.18, "with_it": 4.18}, "wavenumbers_cm-1": "348 566 676", "to_the_nearest_spectators_Å": ["C1–C(l) 2.91", "C1–C(l) 2.93", "C1–C(l) 3.04"], "structure_Å": "C1 0.00 0.00 -1.49; Al(s) -0.11 -0.77 -3.52; Ti(s) -1.81 0.81 -2.03; Al(s) 0.82 1.70 -2.20; Al(s) 1.68 0.16 -0.35; Al(s) -1.13 -1.08 -0.16; C(l) -0.11 -2.71 -0.44; C(l) -2.74 -1.04 -1.63; C(l) 2.00 2.09 -0.55"}, "notes_on_the_results": {"doubts": ["C*, with the layer, moves an atom of the slab by about 1.56 Å, so it doesn't simply lie on the face as that was cut."]}, "run_times": ["a search for a fragment's layers with the learned potential PET-MAD (108 atoms): 3,898 s on 16 vCPUs (AMD EPYC).", "anneals by molecular dynamics, and relaxations with a learned potential, and not DFT, 2 runs (99 to 100 atoms): 83 to 114 s each on one shared H100.", "relaxations with a learned potential, and not DFT, 3 runs (99 to 100 atoms): 1 to 2 s each on one shared H100.", "rev-vdW-DF2 relaxation of a slab in our DFT code, 15 runs (99 to 100 atoms): 27 to 125 s each on 16 vCPUs (AMD EPYC, Intel Xeon).", "rev-vdW-DF2 single point on a slab in our DFT code, with a search for lower electronic states, 4 runs (99 to 100 atoms): 23 to 257 s each on 16 vCPUs (AMD EPYC).", "a search for a fragment's poses with the learned potential PET-MAD (85 atoms): 56 s on 16 vCPUs (AMD EPYC).", "a search for a fragment's poses among spectators with the learned potential PET-MAD (100 atoms): 858 s on 16 vCPUs (Intel Xeon).", "r²SCAN+rVV10 single point on a slab in our DFT code, with a search for lower electronic states, 2 runs (99 to 100 atoms): 102 to 113 s each on 16 vCPUs (AMD EPYC).", "optB88-vdW single point on a slab in our DFT code, with a search for lower electronic states, 2 runs (99 to 100 atoms): 49 to 67 s each on 16 vCPUs (AMD EPYC).", "RPBE single point on a slab in our DFT code, with a search for lower electronic states, 2 runs (99 to 100 atoms): 32 to 36 s each on 16 vCPUs (AMD EPYC, Intel Xeon).", "rev-vdW-DF2 force constants of an adsorbate by finite differences in our DFT code (100 atoms): 84 s on 16 vCPUs (AMD EPYC)."]}